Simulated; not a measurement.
{"material": "amorphous Si₀.₉Ga₀.₁O₁.₆₇N₀.₁₉ on 4H-SiC", "family": "amorphous insulators on GaN and silicon carbide", "design": {"channel": "4H-SiC", "host": "Si", "guest": "Ga", "share": 0.1, "nitrogen": 0.1}, "what": "one periodic stack of amorphous Si₀.₉Ga₀.₁O₁.₆₇N₀.₁₉ and 4H-SiC(0001), with two interfaces", "formula": "Ga4C120H24N8O76Si155", "method": "Quenched from the melt with the learned potential PET-MAD, and partly relaxed in r²SCAN with the channel's inner planes held. The barriers use this stack's line-up, HSE06 edges for the channel, and dielectric-dependent PBE0 edges for the vibrating glass. The channel is two mirrored halves, whose backs are capped with hydrogen and face each other across a gap.", "check_against_measurements": {"summary": "Barriers for holes were compared with 18 photoemission values from three groups, mostly of simple oxides on GaN. A change of insulator within one group's values was 0.63 eV off, against 1.03 eV for predicting no change, but among the metal oxides alone it was hardly better than predicting no change. Barriers for electrons failed the same check (1.6 eV off, no better than no change), and oxynitrides, the interface's own dipole and the other properties are unchecked.", "properties": {"barrier for holes": {"bar": "missed, with an error in a change of 0.63 eV, where 0.5 was allowed and predicting no change gives 1.03", "least_change_taken_as_resolved": "0.65 eV"}}, "failed": {"barrier for electrons": "an error in a change of 1.63 eV, against a bar of 0.50 and 1.60 for predicting no change"}}, "known_limit": "Against 12 measured cases on GaN and SiC, ten of this method's conduction edges were within about 0.8 eV, as often high as low. MgO's was about 3 eV too low, and that of an oxide of Al and Ti 1.5 eV too high. So a change in the barrier for electrons between insulators was no better than predicting none.", "caveats": ["By our own rule, a cell is partly crystallised if its cations' strongest Bragg peak is over half a perfect crystal's. Glassy ones have 0.15 to 0.4 of it, and some lie between.", "The hybrid's gaps of these glasses can miss those of real films by about 2 eV either way. Silica's is 9.9 eV against a measured 8.9 (Afanas'ev and Stesmans, 2000), and MgO's barriers on GaN are 2.3 eV for holes and 0.1 for electrons, against a measured 1.2 and 2.8 (Supardan and colleagues, 2019)."], "against_photoemission": "This very pair wasn't compared. In the check's SiO₂ on 4H-SiC, the insulator's conduction edge over the channel's valence edge is 0.13 eV above one group's measured value, and the barrier for holes is 0.88 eV above one group's measured value. Nitrogen moves the valence edge, and this design may miss by another amount.", "quench_ps": 13.8, "partly_crystallised": false, "strongest_bragg_peak_of_the_cations": 0.216, "barriers_ev": {"electrons": 2.079, "holes": 2.956}, "r2scan_gap_at_one_k_point_ev": 2.191, "largest_force_left_ev_angstrom": 0.042, "structure_from_learned_potential": {"lattice_angstrom": [[9.228, 5.328, 0.0], [-9.228, 5.328, 0.0], [0.0, 0.0, 46.085]], "sites_fractional": [["Si", 0.0071, 0.5038, 0.5947], ["Si", 0.171, 0.8409, 0.5937], ["Si", 0.9969, 0.9993, 0.5969], ["Si", 0.173, 0.3325, 0.5942], ["Si", 0.3309, 0.6666, 0.5949], ["Si", 0.3423, 0.1733, 0.5958], ["Si", 0.5036, 0.5056, 0.592], ["Si", 0.6681, 0.8318, 0.5937], ["Si", 0.5062, 0.0129, 0.5968], ["Si", 0.6741, 0.3387, 0.5932], ["Si", 0.841, 0.6668, 0.5925], ["Si", 0.8382, 0.1661, 0.5967], ["C", 0.1696, 0.6717, 0.5807], ["C", 0.3396, 0.0069, 0.5814], ["C", 0.1695, 0.1645, 0.5822], ["C", 0.3358, 0.503, 0.5803], ["C", 0.5004, 0.8375, 0.5835], ["C", 0.5047, 0.3388, 0.5804], ["C", 0.6712, 0.6675, 0.5802], ["C", 0.8333, 0.9993, 0.5812], ["C", 0.6731, 0.1702, 0.5813], ["C", 0.8403, 0.5006, 0.58], ["C", 0.003, 0.8377, 0.5808], ["C", 0.0055, 0.3346, 0.5823], ["Si", 0.167, 0.6675, 0.5399], ["Si", 0.3347, 0.0017, 0.5403], ["Si", 0.1668, 0.1655, 0.5406], ["Si", 0.3332, 0.5003, 0.5395], ["Si", 0.4998, 0.8349, 0.5408], ["Si", 0.5003, 0.334, 0.5396], ["Si", 0.6674, 0.6666, 0.5393], ["Si", 0.8334, 0.0001, 0.5403], ["Si", 0.6678, 0.1667, 0.5404], ["Si", 0.8348, 0.4996, 0.5395], ["Si", 0.0007, 0.8348, 0.54], ["Si", 0.0006, 0.3331, 0.5406], ["C", 0.1667, 0.5, 0.5265], ["C", 0.3333, 0.8333, 0.5265], ["C", 0.1667, 1.0, 0.5265], ["C", 0.3333, 0.3333, 0.5265], ["C", 0.5, 0.6667, 0.5265], ["C", 0.5, 0.1667, 0.5265], ["C", 0.6667, 0.5, 0.5265], ["C", 0.8333, 0.8333, 0.5265], ["C", 0.6667, 1.0, 0.5265], ["C", 0.8333, 0.3333, 0.5265], ["C", 0.0, 0.6667, 0.5265], ["C", 0.0, 0.1667, 0.5265], ["Si", 0.1667, 0.5, 0.4854], ["Si", 0.3333, 0.8333, 0.4854], ["Si", 0.1667, 1.0, 0.4854], ["Si", 0.3333, 0.3333, 0.4854], ["Si", 0.5, 0.6667, 0.4854], ["Si", 0.5, 0.1667, 0.4854], ["Si", 0.6667, 0.5, 0.4854], ["Si", 0.8333, 0.8333, 0.4854], ["Si", 0.6667, 1.0, 0.4854], ["Si", 0.8333, 0.3333, 0.4854], ["Si", 0.0, 0.6667, 0.4854], ["Si", 0.0, 0.1667, 0.4854], ["C", 0.1667, 0.6667, 0.4717], ["C", 0.3333, 0.0, 0.4717], ["C", 0.1667, 0.1667, 0.4717], ["C", 0.3333, 0.5, 0.4717], ["C", 0.5, 0.8333, 0.4717], ["C", 0.5, 0.3333, 0.4717], ["C", 0.6667, 0.6667, 0.4717], ["C", 0.8333, 0.0, 0.4717], ["C", 0.6667, 0.1667, 0.4717], ["C", 0.8333, 0.5, 0.4717], ["C", 0.0, 0.8333, 0.4717], ["C", 0.0, 0.3333, 0.4717], ["Si", 0.1667, 0.6667, 0.4307], ["Si", 0.3333, 0.0, 0.4307], ["Si", 0.1667, 0.1667, 0.4307], ["Si", 0.3333, 0.5, 0.4307], ["Si", 0.5, 0.8333, 0.4307], ["Si", 0.5, 0.3333, 0.4307], ["Si", 0.6667, 0.6667, 0.4307], ["Si", 0.8333, 0.0, 0.4307], ["Si", 0.6667, 0.1667, 0.4307], ["Si", 0.8333, 0.5, 0.4307], ["Si", 0.0, 0.8333, 0.4307], ["Si", 0.0, 0.3333, 0.4307], ["C", 1.0, 0.5, 0.4172], ["C", 0.1667, 0.8333, 0.4172], ["C", 0.0, 0.0, 0.4172], ["C", 0.1667, 0.3333, 0.4172], ["C", 0.3333, 0.6667, 0.4172], ["C", 0.3333, 0.1667, 0.4172], ["C", 0.5, 0.5, 0.4172], ["C", 0.6667, 0.8333, 0.4172], ["C", 0.5, 1.0, 0.4172], ["C", 0.6667, 0.3333, 0.4172], ["C", 0.8333, 0.6667, 0.4172], ["C", 0.8333, 0.1667, 0.4172], ["Si", 1.0, 0.5, 0.3761], ["Si", 0.1667, 0.8333, 0.3761], ["Si", 0.0, 0.0, 0.3761], ["Si", 0.1667, 0.3333, 0.3761], ["Si", 0.3333, 0.6667, 0.3761], ["Si", 0.3333, 0.1667, 0.3761], ["Si", 0.5, 0.5, 0.3761], ["Si", 0.6667, 0.8333, 0.3761], ["Si", 0.5, 1.0, 0.3761], ["Si", 0.6667, 0.3333, 0.3761], ["Si", 0.8333, 0.6667, 0.3761], ["Si", 0.8333, 0.1667, 0.3761], ["C", 0.1667, 0.6667, 0.3624], ["C", 0.3333, 0.0, 0.3624], ["C", 0.1667, 0.1667, 0.3624], ["C", 0.3333, 0.5, 0.3624], ["C", 0.5, 0.8333, 0.3624], ["C", 0.5, 0.3333, 0.3624], ["C", 0.6667, 0.6667, 0.3624], ["C", 0.8333, 0.0, 0.3624], ["C", 0.6667, 0.1667, 0.3624], ["C", 0.8333, 0.5, 0.3624], ["C", 0.0, 0.8333, 0.3624], ["C", 0.0, 0.3333, 0.3624], ["H", 0.1667, 0.6667, 0.3392], ["H", 0.3333, 0.0, 0.3392], ["H", 0.1667, 0.1667, 0.3392], ["H", 0.3333, 0.5, 0.3392], ["H", 0.5, 0.8333, 0.3392], ["H", 0.5, 0.3333, 0.3392], ["H", 0.6667, 0.6667, 0.3392], ["H", 0.8333, 0.0, 0.3392], ["H", 0.6667, 0.1667, 0.3392], ["H", 0.8333, 0.5, 0.3392], ["H", 0.0, 0.8333, 0.3392], ["H", 0.0, 0.3333, 0.3392], ["Si", 0.9967, 0.4997, 0.999], ["Si", 0.1652, 0.8375, 0.0012], ["Si", 0.9924, 0.0056, 0.9999], ["Si", 0.1626, 0.3348, 0.0011], ["Si", 0.3214, 0.6626, 0.0021], ["Si", 0.3331, 0.1665, 0.9993], ["Si", 0.4902, 0.5071, 0.9958], ["Si", 0.6645, 0.8438, 0.9999], ["Si", 0.4944, 0.9964, 0.001], ["Si", 0.666, 0.3372, 0.9988], ["Si", 0.8381, 0.6762, 0.9983], ["Si", 0.8285, 0.1709, 0.9998], ["C", 0.1583, 0.6674, 0.0145], ["C", 0.3321, 0.0021, 0.0148], ["C", 0.1653, 0.1678, 0.0124], ["C", 0.3297, 0.5003, 0.0146], ["C", 0.4937, 0.83, 0.0142], ["C", 0.4982, 0.3401, 0.0105], ["C", 0.6651, 0.6713, 0.01], ["C", 0.8294, 0.0057, 0.0145], ["C", 0.6614, 0.1681, 0.0135], ["C", 0.8322, 0.5048, 0.0123], ["C", 0.9984, 0.8401, 0.0137], ["C", 0.9958, 0.3344, 0.0142], ["Si", 0.1646, 0.6662, 0.055], ["Si", 0.3333, 0.0004, 0.0551], ["Si", 0.1665, 0.1665, 0.0543], ["Si", 0.3334, 0.4999, 0.0549], ["Si", 0.4991, 0.8327, 0.0549], ["Si", 0.4998, 0.3351, 0.0534], ["Si", 0.6661, 0.667, 0.0533], ["Si", 0.8327, 0.0012, 0.0549], ["Si", 0.6659, 0.1671, 0.0545], ["Si", 0.8337, 0.5011, 0.054], ["Si", 0.9996, 0.8345, 0.0546], ["Si", 0.9991, 0.3336, 0.0548], ["C", 0.1667, 0.5, 0.0682], ["C", 0.3333, 0.8333, 0.0682], ["C", 0.1667, 1.0, 0.0682], ["C", 0.3333, 0.3333, 0.0682], ["C", 0.5, 0.6667, 0.0682], ["C", 0.5, 0.1667, 0.0682], ["C", 0.6667, 0.5, 0.0682], ["C", 0.8333, 0.8333, 0.0682], ["C", 0.6667, 1.0, 0.0682], ["C", 0.8333, 0.3333, 0.0682], ["C", 0.0, 0.6667, 0.0682], ["C", 0.0, 0.1667, 0.0682], ["Si", 0.1667, 0.5, 0.1093], ["Si", 0.3333, 0.8333, 0.1093], ["Si", 0.1667, 1.0, 0.1093], ["Si", 0.3333, 0.3333, 0.1093], ["Si", 0.5, 0.6667, 0.1093], ["Si", 0.5, 0.1667, 0.1093], ["Si", 0.6667, 0.5, 0.1093], ["Si", 0.8333, 0.8333, 0.1093], ["Si", 0.6667, 1.0, 0.1093], ["Si", 0.8333, 0.3333, 0.1093], ["Si", 0.0, 0.6667, 0.1093], ["Si", 0.0, 0.1667, 0.1093], ["C", 0.1667, 0.6667, 0.123], ["C", 0.3333, 0.0, 0.123], ["C", 0.1667, 0.1667, 0.123], ["C", 0.3333, 0.5, 0.123], ["C", 0.5, 0.8333, 0.123], ["C", 0.5, 0.3333, 0.123], ["C", 0.6667, 0.6667, 0.123], ["C", 0.8333, 0.0, 0.123], ["C", 0.6667, 0.1667, 0.123], ["C", 0.8333, 0.5, 0.123], ["C", 0.0, 0.8333, 0.123], ["C", 0.0, 0.3333, 0.123], ["Si", 0.1667, 0.6667, 0.1639], ["Si", 0.3333, 0.0, 0.1639], ["Si", 0.1667, 0.1667, 0.1639], ["Si", 0.3333, 0.5, 0.1639], ["Si", 0.5, 0.8333, 0.1639], ["Si", 0.5, 0.3333, 0.1639], ["Si", 0.6667, 0.6667, 0.1639], ["Si", 0.8333, 0.0, 0.1639], ["Si", 0.6667, 0.1667, 0.1639], ["Si", 0.8333, 0.5, 0.1639], ["Si", 0.0, 0.8333, 0.1639], ["Si", 0.0, 0.3333, 0.1639], ["C", 1.0, 0.5, 0.1774], ["C", 0.1667, 0.8333, 0.1774], ["C", 0.0, 0.0, 0.1774], ["C", 0.1667, 0.3333, 0.1774], ["C", 0.3333, 0.6667, 0.1774], ["C", 0.3333, 0.1667, 0.1774], ["C", 0.5, 0.5, 0.1774], ["C", 0.6667, 0.8333, 0.1774], ["C", 0.5, 1.0, 0.1774], ["C", 0.6667, 0.3333, 0.1774], ["C", 0.8333, 0.6667, 0.1774], ["C", 0.8333, 0.1667, 0.1774], ["Si", 1.0, 0.5, 0.2185], ["Si", 0.1667, 0.8333, 0.2185], ["Si", 0.0, 0.0, 0.2185], ["Si", 0.1667, 0.3333, 0.2185], ["Si", 0.3333, 0.6667, 0.2185], ["Si", 0.3333, 0.1667, 0.2185], ["Si", 0.5, 0.5, 0.2185], ["Si", 0.6667, 0.8333, 0.2185], ["Si", 0.5, 1.0, 0.2185], ["Si", 0.6667, 0.3333, 0.2185], ["Si", 0.8333, 0.6667, 0.2185], ["Si", 0.8333, 0.1667, 0.2185], ["C", 0.1667, 0.6667, 0.2322], ["C", 0.3333, 0.0, 0.2322], ["C", 0.1667, 0.1667, 0.2322], ["C", 0.3333, 0.5, 0.2322], ["C", 0.5, 0.8333, 0.2322], ["C", 0.5, 0.3333, 0.2322], ["C", 0.6667, 0.6667, 0.2322], ["C", 0.8333, 0.0, 0.2322], ["C", 0.6667, 0.1667, 0.2322], ["C", 0.8333, 0.5, 0.2322], ["C", 0.0, 0.8333, 0.2322], ["C", 0.0, 0.3333, 0.2322], ["H", 0.1667, 0.6667, 0.2554], ["H", 0.3333, 0.0, 0.2554], ["H", 0.1667, 0.1667, 0.2554], ["H", 0.3333, 0.5, 0.2554], ["H", 0.5, 0.8333, 0.2554], ["H", 0.5, 0.3333, 0.2554], ["H", 0.6667, 0.6667, 0.2554], ["H", 0.8333, 0.0, 0.2554], ["H", 0.6667, 0.1667, 0.2554], ["H", 0.8333, 0.5, 0.2554], ["H", 0.0, 0.8333, 0.2554], ["H", 0.0, 0.3333, 0.2554], ["O", 0.8457, 0.157, 0.6314], ["O", 0.6231, 0.7244, 0.7281], ["O", 0.3389, 0.1912, 0.7198], ["Si", 0.1679, 0.5789, 0.6521], ["O", 0.0578, 0.9373, 0.9248], ["N", 0.2415, 0.5053, 0.9177], ["Si", 0.3465, 0.3433, 0.645], ["Si", 0.8273, 0.3307, 0.9485], ["O", 0.075, 0.4485, 0.7277], ["Si", 0.5804, 0.6684, 0.6525], ["O", 0.9933, 0.7904, 0.672], ["N", 0.4725, 0.9722, 0.9639], ["Si", 0.9463, 0.9965, 0.9303], ["Si", 0.6431, 0.8429, 0.7001], ["N", 0.1756, 0.852, 0.9639], ["O", 0.5981, 0.9543, 0.7191], ["O", 0.0158, 0.0669, 0.8669], ["Si", 0.5542, 0.8961, 0.9434], ["Si", 0.564, 0.557, 0.7368], ["Si", 0.7427, 0.2505, 0.881], ["N", 0.3813, 0.2126, 0.6338], ["O", 0.697, 0.3612, 0.7888], ["O", 0.9356, 0.5958, 0.8237], ["Ga", 0.6989, 0.6885, 0.9027], ["O", 0.8404, 0.6301, 0.8731], ["Si", 0.9813, 0.1835, 0.8816], ["O", 0.3497, 0.0063, 0.9159], ["N", 0.8299, 0.9262, 0.6952], ["O", 0.6585, 0.7984, 0.6288], ["O", 0.0028, 0.6832, 0.9178], ["O", 0.0376, 0.5585, 0.7742], ["Si", 0.1602, 0.4872, 0.9506], ["O", 0.1885, 0.7117, 0.672], ["Si", 0.7165, 0.4072, 0.7023], ["O", 0.6016, 0.5375, 0.7705], ["O", 0.8501, 0.6507, 0.6268], ["O", 0.6684, 0.8855, 0.9655], ["O", 0.8895, 0.2329, 0.6925], ["O", 0.9852, 0.1513, 0.9162], ["O", 0.8775, 0.2829, 0.7682], ["O", 0.2128, 0.72, 0.8207], ["O", 0.509, 0.0544, 0.6318], ["O", 0.2682, 0.991, 0.6792], ["O", 0.6946, 0.3442, 0.9634], ["O", 0.7777, 0.3743, 0.857], ["Si", 0.0362, 0.9332, 0.7871], ["Si", 0.7135, 0.2252, 0.7786], ["Si", 0.1855, 0.5146, 0.8831], ["O", 0.9186, 0.9307, 0.765], ["O", 0.7991, 0.8713, 0.9145], ["O", 0.3109, 0.6419, 0.6304], ["Si", 0.3389, 0.7572, 0.8452], ["O", 0.3634, 0.8702, 0.8715], ["Ga", 0.854, 0.0196, 0.6571], ["O", 0.3426, 0.1445, 0.964], ["O", 0.0285, 0.5186, 0.6301], ["O", 0.8188, 0.4183, 0.7299], ["O", 0.9834, 0.9223, 0.8208], ["O", 0.1958, 0.08, 0.7845], ["O", 0.6991, 0.6444, 0.6684], ["O", 0.8342, 0.5104, 0.678], ["Si", 0.054, 0.3459, 0.7002], ["Si", 0.015, 0.6961, 0.8832], ["O", 0.2054, 0.3324, 0.6295], ["O", 0.1349, 0.2545, 0.709], ["Si", 0.4326, 0.5688, 0.9274], ["O", 0.9649, 0.0149, 0.9654], ["O", 0.4324, 0.2999, 0.802], ["O", 0.875, 0.7062, 0.9629], ["O", 0.6594, 0.9663, 0.669], ["Ga", 0.693, 0.1261, 0.6886], ["O", 0.51, 0.708, 0.6789], ["Si", 0.7954, 0.5221, 0.8442], ["O", 0.66, 0.5145, 0.8269], ["Si", 0.1586, 0.8415, 0.6632], ["O", 0.6727, 0.1026, 0.8033], ["N", 0.5258, 0.536, 0.9021], ["O", 0.3879, 0.4572, 0.7327], ["Si", 0.5085, 0.9653, 0.8035], ["N", 0.995, 0.475, 0.9601], ["O", 0.8243, 0.1615, 0.8727], ["Si", 0.3088, 0.3198, 0.7114], ["O", 0.4649, 0.5194, 0.9608], ["O", 0.8205, 0.1876, 0.964], ["O", 0.2813, 0.6329, 0.9678], ["O", 0.4767, 0.7383, 0.9293], ["O", 0.6685, 0.3395, 0.6285], ["Si", 0.0835, 0.9841, 0.8497], ["O", 0.0885, 0.8537, 0.8677], ["Si", 0.8483, 0.649, 0.6614], ["Si", 0.5947, 0.4302, 0.7962], ["O", 0.5678, 0.1511, 0.8775], ["O", 0.6221, 0.4738, 0.7155], ["O", 0.1591, 0.3467, 0.9659], ["O", 0.0956, 0.3478, 0.872], ["O", 0.3541, 0.9524, 0.7295], ["O", 0.4892, 0.8463, 0.8271], ["O", 0.3708, 0.3763, 0.6785], ["Si", 0.2643, 0.0186, 0.7142], ["O", 0.1029, 0.9313, 0.7252], ["O", 0.0839, 0.5922, 0.8773], ["O", 0.8024, 0.3193, 0.9136], ["O", 0.2492, 0.1001, 0.8404], ["N", 0.6065, 0.2398, 0.6831], ["O", 0.5888, 0.9886, 0.9132], ["Si", 0.3356, 0.9979, 0.9508], ["O", 0.9788, 0.9929, 0.6318], ["O", 0.3169, 0.6102, 0.8603], ["O", 0.6006, 0.1495, 0.7516], ["O", 0.1453, 0.4512, 0.6735], ["O", 0.4744, 0.8839, 0.7721], ["O", 0.4871, 0.5123, 0.631], ["Ga", 0.9374, 0.9341, 0.7261], ["Si", 0.3238, 0.1305, 0.8085], ["Si", 0.4653, 0.9993, 0.8938], ["O", 0.0707, 0.802, 0.7841], ["Si", 0.0253, 0.7936, 0.9436], ["O", 0.1786, 0.8573, 0.6285], ["Si", 0.9537, 0.4346, 0.75], ["Si", 0.5015, 0.9793, 0.7434], ["O", 0.4048, 0.0359, 0.8068], ["Si", 0.538, 0.2073, 0.6474], ["Si", 0.0677, 0.6688, 0.8009]]}, "structure_after_r2scan": {"lattice_angstrom": [[9.228, 5.328, 0.0], [-9.228, 5.328, 0.0], [0.0, 0.0, 46.085]], "sites_fractional": [["Si", 0.0066, 0.5008, 0.5948], ["Si", 0.1706, 0.8374, 0.5939], ["Si", 0.9969, 0.9967, 0.5969], ["Si", 0.173, 0.3298, 0.5944], ["Si", 0.3304, 0.6634, 0.595], ["Si", 0.3416, 0.1694, 0.5957], ["Si", 0.5031, 0.5025, 0.5918], ["Si", 0.668, 0.8285, 0.594], ["Si", 0.506, 0.0091, 0.5966], ["Si", 0.6735, 0.3359, 0.5932], ["Si", 0.8409, 0.664, 0.5927], ["Si", 0.8373, 0.1628, 0.597], ["C", 0.1694, 0.6691, 0.5808], ["C", 0.339, 0.0033, 0.5814], ["C", 0.1691, 0.1621, 0.5822], ["C", 0.3357, 0.5007, 0.5804], ["C", 0.5006, 0.8346, 0.5838], ["C", 0.5043, 0.3362, 0.5804], ["C", 0.6712, 0.6648, 0.5803], ["C", 0.8328, 0.9964, 0.5813], ["C", 0.6728, 0.1679, 0.5813], ["C", 0.8398, 0.4982, 0.5801], ["C", 0.003, 0.8351, 0.581], ["C", 0.0052, 0.3319, 0.5826], ["Si", 0.167, 0.667, 0.54], ["Si", 0.3345, 0.0011, 0.5403], ["Si", 0.1668, 0.1649, 0.5406], ["Si", 0.3331, 0.4999, 0.5396], ["Si", 0.4998, 0.8343, 0.5409], ["Si", 0.5003, 0.3336, 0.5396], ["Si", 0.6675, 0.6662, 0.5394], ["Si", 0.8331, 0.9994, 0.5405], ["Si", 0.668, 0.1663, 0.5404], ["Si", 0.8347, 0.4991, 0.5396], ["Si", 0.0006, 0.8343, 0.5401], ["Si", 0.0006, 0.3326, 0.5408], ["C", 0.1667, 0.5, 0.5265], ["C", 0.3333, 0.8333, 0.5265], ["C", 0.1667, 1.0, 0.5265], ["C", 0.3333, 0.3333, 0.5265], ["C", 0.5, 0.6667, 0.5265], ["C", 0.5, 0.1667, 0.5265], ["C", 0.6667, 0.5, 0.5265], ["C", 0.8333, 0.8333, 0.5265], ["C", 0.6667, 1.0, 0.5265], ["C", 0.8333, 0.3333, 0.5265], ["C", 0.0, 0.6667, 0.5265], ["C", 0.0, 0.1667, 0.5265], ["Si", 0.1667, 0.5, 0.4854], ["Si", 0.3333, 0.8333, 0.4854], ["Si", 0.1667, 1.0, 0.4854], ["Si", 0.3333, 0.3333, 0.4854], ["Si", 0.5, 0.6667, 0.4854], ["Si", 0.5, 0.1667, 0.4854], ["Si", 0.6667, 0.5, 0.4854], ["Si", 0.8333, 0.8333, 0.4854], ["Si", 0.6667, 1.0, 0.4854], ["Si", 0.8333, 0.3333, 0.4854], ["Si", 0.0, 0.6667, 0.4854], ["Si", 0.0, 0.1667, 0.4854], ["C", 0.1667, 0.6667, 0.4717], ["C", 0.3333, 0.0, 0.4717], ["C", 0.1667, 0.1667, 0.4717], ["C", 0.3333, 0.5, 0.4717], ["C", 0.5, 0.8333, 0.4717], ["C", 0.5, 0.3333, 0.4717], ["C", 0.6667, 0.6667, 0.4717], ["C", 0.8333, 0.0, 0.4717], ["C", 0.6667, 0.1667, 0.4717], ["C", 0.8333, 0.5, 0.4717], ["C", 0.0, 0.8333, 0.4717], ["C", 0.0, 0.3333, 0.4717], ["Si", 0.1667, 0.6667, 0.4307], ["Si", 0.3333, 0.0, 0.4307], ["Si", 0.1667, 0.1667, 0.4307], ["Si", 0.3333, 0.5, 0.4307], ["Si", 0.5, 0.8333, 0.4307], ["Si", 0.5, 0.3333, 0.4307], ["Si", 0.6667, 0.6667, 0.4307], ["Si", 0.8333, 0.0, 0.4307], ["Si", 0.6667, 0.1667, 0.4307], ["Si", 0.8333, 0.5, 0.4307], ["Si", 0.0, 0.8333, 0.4307], ["Si", 0.0, 0.3333, 0.4307], ["C", 1.0, 0.5, 0.4172], ["C", 0.1667, 0.8333, 0.4172], ["C", 0.0, 0.0, 0.4172], ["C", 0.1667, 0.3333, 0.4172], ["C", 0.3333, 0.6667, 0.4172], ["C", 0.3333, 0.1667, 0.4172], ["C", 0.5, 0.5, 0.4172], ["C", 0.6667, 0.8333, 0.4172], ["C", 0.5, 1.0, 0.4172], ["C", 0.6667, 0.3333, 0.4172], ["C", 0.8333, 0.6667, 0.4172], ["C", 0.8333, 0.1667, 0.4172], ["Si", 1.0, 0.5, 0.3761], ["Si", 0.1667, 0.8333, 0.3761], ["Si", 0.0, 0.0, 0.3761], ["Si", 0.1667, 0.3333, 0.3761], ["Si", 0.3333, 0.6667, 0.3761], ["Si", 0.3333, 0.1667, 0.3761], ["Si", 0.5, 0.5, 0.3761], ["Si", 0.6667, 0.8333, 0.3761], ["Si", 0.5, 1.0, 0.3761], ["Si", 0.6667, 0.3333, 0.3761], ["Si", 0.8333, 0.6667, 0.3761], ["Si", 0.8333, 0.1667, 0.3761], ["C", 0.1667, 0.6667, 0.3624], ["C", 0.3333, 0.0, 0.3624], ["C", 0.1667, 0.1667, 0.3624], ["C", 0.3333, 0.5, 0.3624], ["C", 0.5, 0.8333, 0.3624], ["C", 0.5, 0.3333, 0.3624], ["C", 0.6667, 0.6667, 0.3624], ["C", 0.8333, 0.0, 0.3624], ["C", 0.6667, 0.1667, 0.3624], ["C", 0.8333, 0.5, 0.3624], ["C", 0.0, 0.8333, 0.3624], ["C", 0.0, 0.3333, 0.3624], ["H", 0.1667, 0.6667, 0.3392], ["H", 0.3333, 0.0, 0.3392], ["H", 0.1667, 0.1667, 0.3392], ["H", 0.3333, 0.5, 0.3392], ["H", 0.5, 0.8333, 0.3392], ["H", 0.5, 0.3333, 0.3392], ["H", 0.6667, 0.6667, 0.3392], ["H", 0.8333, 0.0, 0.3392], ["H", 0.6667, 0.1667, 0.3392], ["H", 0.8333, 0.5, 0.3392], ["H", 0.0, 0.8333, 0.3392], ["H", 0.0, 0.3333, 0.3392], ["Si", 0.996, 0.4965, 0.9991], ["Si", 0.1645, 0.8347, 0.0014], ["Si", 0.9918, 0.0024, 0.0], ["Si", 0.1623, 0.332, 0.0013], ["Si", 0.3211, 0.6599, 0.0021], ["Si", 0.3327, 0.1635, 0.9992], ["Si", 0.4898, 0.5036, 0.9963], ["Si", 0.6639, 0.8405, 0.0001], ["Si", 0.4941, 0.9936, 0.001], ["Si", 0.6656, 0.3345, 0.9989], ["Si", 0.8375, 0.673, 0.9985], ["Si", 0.8282, 0.1681, 0.0001], ["C", 0.1582, 0.6653, 0.0145], ["C", 0.3316, 0.9997, 0.0148], ["C", 0.1651, 0.1652, 0.0124], ["C", 0.3294, 0.498, 0.0147], ["C", 0.4933, 0.8275, 0.0143], ["C", 0.4978, 0.3373, 0.0105], ["C", 0.6648, 0.6687, 0.01], ["C", 0.8291, 0.0031, 0.0145], ["C", 0.6609, 0.1656, 0.0135], ["C", 0.8315, 0.5023, 0.0124], ["C", 0.9978, 0.8375, 0.0138], ["C", 0.9956, 0.332, 0.0144], ["Si", 0.1644, 0.6658, 0.055], ["Si", 0.3332, 1.0, 0.055], ["Si", 0.1665, 0.166, 0.0542], ["Si", 0.3333, 0.4995, 0.0549], ["Si", 0.4988, 0.8319, 0.0549], ["Si", 0.4997, 0.3344, 0.0534], ["Si", 0.6661, 0.6666, 0.0533], ["Si", 0.8326, 0.0009, 0.0549], ["Si", 0.6655, 0.1664, 0.0544], ["Si", 0.8336, 0.5006, 0.054], ["Si", 0.9995, 0.8341, 0.0546], ["Si", 0.999, 0.3331, 0.0548], ["C", 0.1667, 0.5, 0.0682], ["C", 0.3333, 0.8333, 0.0682], ["C", 0.1667, 1.0, 0.0682], ["C", 0.3333, 0.3333, 0.0682], ["C", 0.5, 0.6667, 0.0682], ["C", 0.5, 0.1667, 0.0682], ["C", 0.6667, 0.5, 0.0682], ["C", 0.8333, 0.8333, 0.0682], ["C", 0.6667, 1.0, 0.0682], ["C", 0.8333, 0.3333, 0.0682], ["C", 0.0, 0.6667, 0.0682], ["C", 0.0, 0.1667, 0.0682], ["Si", 0.1667, 0.5, 0.1093], ["Si", 0.3333, 0.8333, 0.1093], ["Si", 0.1667, 1.0, 0.1093], ["Si", 0.3333, 0.3333, 0.1093], ["Si", 0.5, 0.6667, 0.1093], ["Si", 0.5, 0.1667, 0.1093], ["Si", 0.6667, 0.5, 0.1093], ["Si", 0.8333, 0.8333, 0.1093], ["Si", 0.6667, 1.0, 0.1093], ["Si", 0.8333, 0.3333, 0.1093], ["Si", 0.0, 0.6667, 0.1093], ["Si", 0.0, 0.1667, 0.1093], ["C", 0.1667, 0.6667, 0.123], ["C", 0.3333, 0.0, 0.123], ["C", 0.1667, 0.1667, 0.123], ["C", 0.3333, 0.5, 0.123], ["C", 0.5, 0.8333, 0.123], ["C", 0.5, 0.3333, 0.123], ["C", 0.6667, 0.6667, 0.123], ["C", 0.8333, 0.0, 0.123], ["C", 0.6667, 0.1667, 0.123], ["C", 0.8333, 0.5, 0.123], ["C", 0.0, 0.8333, 0.123], ["C", 0.0, 0.3333, 0.123], ["Si", 0.1667, 0.6667, 0.1639], ["Si", 0.3333, 0.0, 0.1639], ["Si", 0.1667, 0.1667, 0.1639], ["Si", 0.3333, 0.5, 0.1639], ["Si", 0.5, 0.8333, 0.1639], ["Si", 0.5, 0.3333, 0.1639], ["Si", 0.6667, 0.6667, 0.1639], ["Si", 0.8333, 0.0, 0.1639], ["Si", 0.6667, 0.1667, 0.1639], ["Si", 0.8333, 0.5, 0.1639], ["Si", 0.0, 0.8333, 0.1639], ["Si", 0.0, 0.3333, 0.1639], ["C", 1.0, 0.5, 0.1774], ["C", 0.1667, 0.8333, 0.1774], ["C", 0.0, 0.0, 0.1774], ["C", 0.1667, 0.3333, 0.1774], ["C", 0.3333, 0.6667, 0.1774], ["C", 0.3333, 0.1667, 0.1774], ["C", 0.5, 0.5, 0.1774], ["C", 0.6667, 0.8333, 0.1774], ["C", 0.5, 1.0, 0.1774], ["C", 0.6667, 0.3333, 0.1774], ["C", 0.8333, 0.6667, 0.1774], ["C", 0.8333, 0.1667, 0.1774], ["Si", 1.0, 0.5, 0.2185], ["Si", 0.1667, 0.8333, 0.2185], ["Si", 0.0, 0.0, 0.2185], ["Si", 0.1667, 0.3333, 0.2185], ["Si", 0.3333, 0.6667, 0.2185], ["Si", 0.3333, 0.1667, 0.2185], ["Si", 0.5, 0.5, 0.2185], ["Si", 0.6667, 0.8333, 0.2185], ["Si", 0.5, 1.0, 0.2185], ["Si", 0.6667, 0.3333, 0.2185], ["Si", 0.8333, 0.6667, 0.2185], ["Si", 0.8333, 0.1667, 0.2185], ["C", 0.1667, 0.6667, 0.2322], ["C", 0.3333, 0.0, 0.2322], ["C", 0.1667, 0.1667, 0.2322], ["C", 0.3333, 0.5, 0.2322], ["C", 0.5, 0.8333, 0.2322], ["C", 0.5, 0.3333, 0.2322], ["C", 0.6667, 0.6667, 0.2322], ["C", 0.8333, 0.0, 0.2322], ["C", 0.6667, 0.1667, 0.2322], ["C", 0.8333, 0.5, 0.2322], ["C", 0.0, 0.8333, 0.2322], ["C", 0.0, 0.3333, 0.2322], ["H", 0.1667, 0.6667, 0.2554], ["H", 0.3333, 0.0, 0.2554], ["H", 0.1667, 0.1667, 0.2554], ["H", 0.3333, 0.5, 0.2554], ["H", 0.5, 0.8333, 0.2554], ["H", 0.5, 0.3333, 0.2554], ["H", 0.6667, 0.6667, 0.2554], ["H", 0.8333, 0.0, 0.2554], ["H", 0.6667, 0.1667, 0.2554], ["H", 0.8333, 0.5, 0.2554], ["H", 0.0, 0.8333, 0.2554], ["H", 0.0, 0.3333, 0.2554], ["O", 0.8426, 0.1503, 0.6316], ["O", 0.6239, 0.7125, 0.7283], ["O", 0.3413, 0.1814, 0.7201], ["Si", 0.1662, 0.5716, 0.652], ["O", 0.0543, 0.9282, 0.9245], ["N", 0.2393, 0.498, 0.918], ["Si", 0.348, 0.3376, 0.645], ["Si", 0.826, 0.3256, 0.9486], ["O", 0.0749, 0.4313, 0.7281], ["Si", 0.5815, 0.6614, 0.6525], ["O", 0.9933, 0.7836, 0.6721], ["N", 0.4702, 0.966, 0.9639], ["Si", 0.9444, 0.9882, 0.9305], ["Si", 0.6423, 0.8319, 0.7004], ["N", 0.1741, 0.8486, 0.964], ["O", 0.5944, 0.9385, 0.7193], ["O", 0.0122, 0.0545, 0.8666], ["Si", 0.5509, 0.888, 0.9436], ["Si", 0.5648, 0.5456, 0.7373], ["Si", 0.7403, 0.238, 0.8812], ["N", 0.3815, 0.2067, 0.6338], ["O", 0.6964, 0.3478, 0.7885], ["O", 0.9334, 0.5807, 0.8236], ["Ga", 0.6937, 0.6809, 0.9034], ["O", 0.8381, 0.6157, 0.8733], ["Si", 0.9787, 0.1712, 0.8815], ["O", 0.3467, 0.9974, 0.9157], ["N", 0.8285, 0.9135, 0.6952], ["O", 0.6588, 0.7916, 0.6291], ["O", 0.003, 0.6753, 0.918], ["O", 0.0378, 0.5428, 0.7744], ["Si", 0.1583, 0.4825, 0.9508], ["O", 0.1871, 0.7038, 0.6723], ["Si", 0.7191, 0.3983, 0.7023], ["O", 0.6, 0.524, 0.7709], ["O", 0.8508, 0.6467, 0.627], ["O", 0.6665, 0.8811, 0.9657], ["O", 0.8913, 0.2189, 0.6918], ["O", 0.9843, 0.1423, 0.9161], ["O", 0.8759, 0.2678, 0.7683], ["O", 0.2103, 0.7063, 0.8209], ["O", 0.5104, 0.0489, 0.6318], ["O", 0.2689, 0.9823, 0.6795], ["O", 0.6943, 0.3404, 0.9635], ["O", 0.7778, 0.3611, 0.8569], ["Si", 0.0338, 0.9175, 0.7872], ["Si", 0.7121, 0.211, 0.7787], ["Si", 0.1831, 0.5028, 0.8833], ["O", 0.9154, 0.9134, 0.7651], ["O", 0.7961, 0.8629, 0.9151], ["O", 0.3088, 0.6356, 0.6305], ["Si", 0.3364, 0.7446, 0.8454], ["O", 0.36, 0.8575, 0.8718], ["Ga", 0.8546, 0.0127, 0.6575], ["O", 0.3429, 0.1398, 0.964], ["O", 0.0265, 0.5133, 0.6303], ["O", 0.821, 0.4051, 0.7295], ["O", 0.9813, 0.9062, 0.8209], ["O", 0.1932, 0.0643, 0.7847], ["O", 0.6967, 0.6321, 0.6685], ["O", 0.8372, 0.5045, 0.6783], ["Si", 0.0552, 0.3343, 0.6998], ["Si", 0.012, 0.6834, 0.8834], ["O", 0.2076, 0.3283, 0.6296], ["O", 0.1381, 0.2441, 0.7077], ["Si", 0.4295, 0.5593, 0.9279], ["O", 0.9637, 0.0077, 0.9654], ["O", 0.4316, 0.2846, 0.8022], ["O", 0.875, 0.6994, 0.9631], ["O", 0.659, 0.9567, 0.6694], ["Ga", 0.6936, 0.1182, 0.6879], ["O", 0.5098, 0.6981, 0.6791], ["Si", 0.7943, 0.5088, 0.8444], ["O", 0.6586, 0.4997, 0.8271], ["Si", 0.1584, 0.834, 0.6633], ["O", 0.67, 0.0892, 0.8036], ["N", 0.523, 0.5263, 0.9026], ["O", 0.3889, 0.4456, 0.7327], ["Si", 0.5061, 0.9514, 0.8037], ["N", 0.9931, 0.47, 0.9602], ["O", 0.8207, 0.1477, 0.8729], ["Si", 0.3113, 0.3095, 0.7111], ["O", 0.4632, 0.5132, 0.9612], ["O", 0.8199, 0.1835, 0.9643], ["O", 0.2796, 0.6285, 0.9679], ["O", 0.476, 0.7298, 0.9296], ["O", 0.6678, 0.3351, 0.6286], ["Si", 0.0804, 0.9707, 0.8498], ["O", 0.0851, 0.8411, 0.868], ["Si", 0.8483, 0.6416, 0.6615], ["Si", 0.5934, 0.4156, 0.7964], ["O", 0.5653, 0.1399, 0.8773], ["O", 0.6271, 0.4656, 0.7162], ["O", 0.1585, 0.3433, 0.9661], ["O", 0.0931, 0.3361, 0.8723], ["O", 0.3528, 0.9409, 0.7298], ["O", 0.487, 0.8337, 0.8275], ["O", 0.3759, 0.369, 0.6785], ["Si", 0.2643, 0.0083, 0.7145], ["O", 0.103, 0.9229, 0.7254], ["O", 0.0806, 0.5792, 0.8776], ["O", 0.8003, 0.3083, 0.9137], ["O", 0.2462, 0.0861, 0.8405], ["N", 0.6085, 0.2327, 0.6828], ["O", 0.5846, 0.9782, 0.9132], ["Si", 0.3339, 0.9926, 0.9507], ["O", 0.98, 0.9903, 0.632], ["O", 0.3144, 0.5976, 0.8604], ["O", 0.6003, 0.1352, 0.7516], ["O", 0.1445, 0.4441, 0.6735], ["O", 0.4721, 0.8698, 0.7723], ["O", 0.4868, 0.5071, 0.631], ["Ga", 0.9337, 0.9183, 0.7262], ["Si", 0.3211, 0.1157, 0.8087], ["Si", 0.4615, 0.9886, 0.8937], ["O", 0.0675, 0.7857, 0.7839], ["Si", 0.0239, 0.786, 0.9435], ["O", 0.1807, 0.8526, 0.6288], ["Si", 0.9537, 0.4195, 0.7502], ["Si", 0.4996, 0.965, 0.7435], ["O", 0.4013, 0.0204, 0.8072], ["Si", 0.538, 0.2013, 0.6472], ["Si", 0.0656, 0.6539, 0.8009]]}, "definitions": "The barrier for holes is the channel's valence edge less the insulator's, and that for electrons is the insulator's conduction edge less the channel's. By our own rule, the glass's valence edge passes over one filled level for every 20 anions, which in oxides usually puts it 0.2 to 0.7 eV under the highest, and with nitrogen can put it further. Its conduction edge passes over up to as many empty levels that are spread over fewer than ten atoms.", "run_times": ["r²SCAN and HSE06 on the channel's crystal (8 atoms): 8 s on 16 vCPUs (Intel Xeon).", "melt, quench and vibrations of the glass with PET-MAD, 6 runs (117 atoms): 2,548 to 3,934 s each on 4 vCPUs (AMD EPYC).", "r²SCAN relaxation of the glass in the DFT code, 6 runs (117 atoms): 154 to 211 s each on 16 vCPUs (AMD EPYC).", "levels of the glass in the DFT code, once with HSE06 and twice with dielectric-dependent PBE0, 6 runs (117 atoms): 202 to 371 s each on 16 vCPUs (AMD EPYC).", "melt and quench of the insulator on the channel with PET-MAD, 10 runs (291 atoms): 1,149 to 1,743 s each on 16 vCPUs (AMD EPYC, Intel Xeon).", "r²SCAN relaxation of the stack in the DFT code, 10 runs (387 atoms): 165 to 654 s each on 16 vCPUs (AMD EPYC, Intel Xeon)."]}